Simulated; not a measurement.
{"material": "amorphous B₅₅N₂₃H₂₂ at 2.413 g/cm³", "nominal_atomic_percent": {"B": 55.0, "H": 22.0, "N": 23.0}, "how_its_cells_were_made": "Learned potentials (NEPs) cooled 6 melts of about 118 atoms (starting temperature 3400 to 3900 K) at 7.4 to 130 K/ps, at the stated density. Of several coolings of each, the amorphous one of lowest energy was annealed by the learned potential PET-MAD. The amorphous ones were 6 from NEP89. VASP, in r²SCAN+rVV10 without spin, then relaxed each glass's atoms at 0 K. Springs hindered gas molecules from forming while it was hot. The density is an input. So fast a quench leaves far more dangling bonds than a real film has, and the composition may really crystallise or unmix.", "cell": "Number 4 of 6. One cell's values scatter about the glass's.", "atoms_in_the_cell": {"B": 66, "H": 26, "N": 28}, "structure": {"method": "A learned potential's quench, last relaxed in r²SCAN+rVV10 by our DFT code.", "cubic_cell_side_angstrom": 9.201, "positions_angstrom": {"B": [[5.09, 8.79, 3.51], [7.99, 2.81, 4.58], [1.87, 4.97, 0.59], [4.63, 5.21, 6.83], [5.58, 0.31, 5.24], [1.4, 7.65, 3.31], [4.27, 4.37, 1.06], [3.09, 0.06, 9.08], [5.94, 6.28, 6.57], [7.57, 1.63, 5.74], [5.73, 4.88, 5.47], [4.59, 1.28, 4.16], [2.82, 0.95, 4.54], [7.41, 8.71, 3.86], [8.75, 1.3, 2.49], [8.76, 1.51, 7.05], [3.88, 4.81, 5.26], [0.07, 8.23, 7.38], [6.09, 6.2, 0.22], [0.01, 1.81, 5.37], [3.55, 0.39, 7.4], [8.58, 5.74, 0.7], [1.13, 2.21, 6.55], [6.1, 6.54, 4.87], [8.63, 5.04, 5.37], [5.25, 2.0, 5.65], [8.76, 4.49, 7.03], [5.5, 8.59, 0.63], [4.88, 1.88, 0.81], [6.57, 3.11, 5.6], [3.64, 6.8, 0.42], [0.01, 3.06, 0.34], [4.53, 8.5, 6.42], [0.08, 8.01, 2.28], [5.22, 0.76, 6.91], [7.48, 6.31, 2.96], [2.55, 1.38, 6.31], [3.98, 9.16, 2.33], [7.29, 1.16, 0.71], [3.17, 6.02, 6.16], [1.92, 1.29, 3.06], [1.11, 3.77, 6.84], [6.78, 3.64, 0.47], [7.29, 4.44, 4.63], [7.58, 3.1, 7.12], [0.89, 5.12, 6.04], [3.52, 7.54, 5.53], [7.34, 6.69, 7.41], [6.03, 5.13, 2.28], [0.01, 2.98, 7.82], [4.8, 5.54, 4.03], [4.35, 6.91, 6.98], [2.42, 8.96, 2.93], [4.04, 2.01, 6.94], [2.48, 2.41, 1.01], [7.91, 7.85, 0.68], [2.85, 8.99, 5.84], [8.27, 3.93, 2.44], [3.35, 6.3, 4.38], [1.62, 7.65, 5.91], [1.57, 3.65, 5.17], [0.42, 0.55, 0.15], [8.59, 6.91, 5.18], [1.24, 7.39, 0.32], [4.73, 7.31, 4.21], [3.6, 2.27, 5.27]], "H": [[1.07, 3.48, 4.13], [2.51, 2.22, 2.43], [3.09, 3.59, 3.83], [1.18, 3.68, 1.94], [0.39, 0.94, 4.7], [6.8, 3.37, 8.06], [4.92, 3.65, 3.12], [0.76, 1.79, 3.01], [0.71, 7.51, 8.12], [4.88, 1.97, 3.21], [4.01, 2.88, 7.71], [1.29, 8.52, 6.72], [2.56, 6.01, 2.48], [6.14, 0.64, 7.65], [0.38, 8.67, 4.71], [4.47, 4.57, 7.79], [0.16, 4.26, 2.83], [6.28, 8.9, 3.05], [1.5, 5.5, 3.63], [1.95, 1.62, 8.45], [1.63, 6.29, 7.57], [6.96, 2.31, 2.84], [7.39, 8.76, 5.92], [8.63, 5.28, 7.87], [6.0, 6.39, 2.34], [3.73, 7.03, 7.97]], "N": [[2.17, 6.24, 3.39], [3.9, 2.91, 0.9], [0.85, 5.94, 0.43], [2.63, 7.82, 0.3], [9.06, 0.34, 7.92], [7.09, 0.24, 5.19], [7.37, 7.14, 4.2], [1.43, 3.53, 0.95], [3.09, 3.63, 4.84], [5.81, 4.78, 0.69], [3.26, 5.38, 0.66], [0.21, 8.37, 0.77], [8.23, 6.79, 1.86], [0.69, 7.69, 4.74], [4.77, 4.61, 2.8], [8.3, 7.4, 6.6], [4.41, 0.41, 0.86], [5.09, 7.2, 0.47], [8.45, 9.14, 2.95], [1.99, 1.17, 0.17], [6.89, 8.97, 0.67], [7.94, 2.51, 3.06], [8.75, 1.57, 0.92], [7.48, 6.61, 8.95], [6.3, 2.23, 0.73], [1.74, 6.24, 6.56], [8.18, 4.11, 0.88], [7.27, 4.84, 3.11]]}}, "density": {"method": "It's an input.", "g_per_cm3": 2.41}, "pressure": {"method": "The static pressure at that density, in r²SCAN+rVV10 by our DFT code.", "known_error": "It was within 1.5 GPa of VASP's in 19 films. It depends on the quench, and isn't a prediction of a deposited film's stress.", "gpa": 5.4}, "thermal_conductivity": {"method": "Calculated by the harmonic theory of Allen and Feldman, in r²SCAN+rVV10 without spin, by our plane-wave PAW DFT code. That relaxed the cell's atoms again at its volume, to 0.003 eV/Å, and found its force constants by perturbation theory, at 500 eV and the k-point (¼, ¼, ¼). They were interpolated to 4×4×4 wavevectors. The long-ranged forces of the Born charges are left out in this cell, and the levels there are smeared by 0.05 eV. A mode's diffusivity sums its couplings to the others by the heat flux, and we gave that sum's delta function a Gaussian's standard deviation of 2.3 meV, which is four spacings of the lower half of the modes. The modes have Bose–Einstein statistics, and the structure is frozen at every temperature. Anharmonicity, the long free paths of sound waves, any electrons' heat and a film's interfaces are left out.", "known_error": "It failed its check, and can read far too low. For 17 films of silicon nitride, silicon and carbon at room temperature, it gave a median 0.7 of the measured value, and 0.4 to 1.0 for eight in ten. It told them apart no better than one constant does. Hydrogenated silicon came out at a third of the measured value, and a bulk diamond-like carbon at under a tenth. Three carbon films read 0.8 to 1.5 at room temperature, and 0.4 to 0.9 at 100 K.", "cautions": ["Some of these results are doubtful; see the notes after them."], "at_300_k_w_per_m_k": 1.76, "along_x_y_and_z_at_300_k_w_per_m_k": [1.98, 2.14, 1.18], "by_temperature_w_per_m_k": {"100 K": 0.473, "150 K": 0.847, "200 K": 1.2, "250 K": 1.51, "300 K": 1.76, "400 K": 2.13, "500 K": 2.37, "600 K": 2.52}, "notes_on_the_results": {"cautions": ["In this cell, halving or doubling the Gaussian changes the value at 300 K by 12%.", "In this cell, halving or doubling the Gaussian changes the value at 100 K by 32%.", "Its response to a field was very uneven, or off by over 10% by the program's estimate, so it was run again without the field."]}}, "run_times": ["r²SCAN+rVV10 relaxation, perturbation theory with a field and Allen–Feldman sums in our DFT code (120 atoms): 505 s on 16 vCPUs (AMD EPYC).", "r²SCAN+rVV10 relaxation, perturbation theory and Allen–Feldman sums in our DFT code (120 atoms): 367 s on 16 vCPUs (AMD EPYC)."]}